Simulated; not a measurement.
{"property": "adsorption energy", "adsorbate": "Br", "adsorbate_name": "bromine atom", "adsorbate_formula": "Br", "surface": "bare anatase TiO₂(101)", "series": ["Adsorption of single atoms on bare anatase TiO₂(101), changing the element", "Adsorption of Br on bare oxides, changing the oxide"], "definition": "The energy of the slab with one adsorbate, less those of the relaxed clean slab and the free adsorbate, so that a negative one means binding. It has no zero-point, thermal or spin–orbit term.", "method": "Plane-wave PAW DFT, with a dipole correction and Gaussian smearing of 0.01 eV, extrapolated to none. r²SCAN+rVV10 relaxed the slabs at a cutoff of 570 eV with the Γ point. rev-vdW-DF2, RPBE-D3, HSE06-D3 and ωB97M-V are self-consistent single points on those structures, at 510 eV (570 for ωB97M-V). D3 is the dftd3 library's, with zero damping for RPBE and Becke–Johnson damping for HSE06. The free adsorbate is in a box, at Γ. The DFT code's cutoffs are the middle of a smooth edge, and its single points have its search for lower electronic states. Its runs with the adsorbate are spin-polarised, with the total moment held.", "slab": "The slab was cut from the bulk crystal, with 4 corrugated layers, of which the lowest is held. Its back is bare and relaxed. Its cell has 96 O and 48 Ti, and one adsorbate on one side, which is 0.86 per nm².", "search": "The learned potential PET-MAD with D3 proposed poses from 64 starts and 8 further moves. DFT took a few steps in 6 trials, and went on to relax 5. The search didn't look for reactions with the surface or for sites beneath it, which may lie lower. Starts were put in contact, so a barrier may lie between the gas and a structure here.", "known_errors": "Against 25 measured energies of small molecules on bare MgO, TiO₂ and ZnO, r²SCAN+rVV10 passed our check. It missed them by 0.12 eV on average (20% of their mean), always binding too strongly, and changes between like cases by 0.08 eV (23%). The other methods' errors in the energies were 9% in rev-vdW-DF2, 17% in RPBE-D3, 24% in HSE06-D3 and 19% in ωB97M-V. None of those adsorbates had Br, so this case counts as unchecked. In 76 adsorptions of molecules on silicon and, less often, its oxide and nitride, mostly weak ones, the mean differences from our values corrected to CCSD(T) were 8% (0.05 eV) for r²SCAN+rVV10, 10% for rev-vdW-DF2, 12% for ωB97M-V, 15% for RPBE-D3 and 17% for HSE06-D3. In 70 random cases, two searches that were at least as thorough as this one differed by over 0.05 eV in five (by up to 1.2 eV, or about 50%), and in a sixth only one of them found a minimum with the molecule whole. So a lower structure is missed in a few per cent or more. In 25 cases, 1.3 to 2 times the area moved the energy by 0.02 eV on average (1%), and 0.19 at most. In 27 cases on nine crystalline faces, a slab half as thick again moved it by 0.01 eV on average (1%) and 0.08 at most, but on rutile TiO₂(110) the thickness moved it by up to 0.3 eV (12%).", "adsorption_energy_eV": {"r²SCAN+rVV10": -0.57, "rev-vdW-DF2": -0.55, "RPBE-D3": -0.38, "HSE06-D3": -0.53, "ωB97M-V": -0.3}, "the_same_from_half_of_Br2_eV": {"r²SCAN+rVV10": 0.6, "rev-vdW-DF2": 0.69, "RPBE-D3": 0.73, "HSE06-D3": 0.62, "ωB97M-V": 0.72}, "in_r²SCAN+rVV10": {"geometry": {"about": "A bond here is a distance within 0.4 Å of the sum of two covalent radii, or 0.3 Å with H.", "binding": "It is bonded to 1 Ti of the surface.", "bonds_to_the_surface": {"adsorbate Br to surface Ti (which had bonds to 5 O)": {"ang": [2.73], "bond_index_ICOBI": [0.3]}}, "height_of_its_lowest_Br_over_the_outermost_O_ang": 1.92, "largest_move_in_the_slab_but_for_H_ang": {"O": 0.07}, "shortest_distance_to_its_periodic_images_ang": 10.25}, "parts_of_the_energy_eV": {"straining_the_slab": 0.12, "joining_the_two_in_those_shapes": -0.69}, "rVV10's_term_within_the_whole_eV": -0.15, "bader_charges_e": {"net_on_the_adsorbate's_atoms": -0.09, "at_its_closest_bonds_before_and_after": {"surface Ti (which had bonds to 5 O)": [2.29, 2.3]}}, "shift_of_the_vacuum_level_on_adsorption_eV": 0.05, "moments_muB": {"free_adsorbate": 1.0, "clean_slab": 0.0, "slab_with_the_adsorbate": 1.0, "of_which_on_the_adsorbate_by_hirshfeld": 0.74}, "vibrations": {"about": "Harmonic and unscaled. The slab is fixed but for atoms bonded to the adsorbate (unless 6.5 or more times as heavy as their partner), so some modes are partly the slab's. The zero-point change is with all of it fixed. The adsorbed list has only modes with over 12% of their kinetic energy on the adsorbate. Modes against the surface are rough, and those under 100 cm⁻¹ aren't listed.", "rougher_modes_mostly_of_the_slab's_atom_that_also_stretch_the_bond": [{"per_cm": 341, "largest_share_of_one_Br–Ti_bond's_stretching": 0.67, "share_of_kinetic_energy_on_the_adsorbate": 0.0}], "change_of_zero_point_energy_on_adsorption_eV": 0.01}, "structure": {"about": "In Å, from the slab's nearest atom, with z along the outward normal.", "cell_ang": [[11.325, 0.0, 0.0], [0.0, 10.247, 0.0], [0.0, 0.0, 30.0]], "adsorbate": ["Br 0.00 -1.63 1.89"], "nearest_atoms_of_the_slab": ["O 0.00 0.00 0.00", "Ti 0.00 -1.69 -0.84", "O -1.91 -2.14 -0.74", "O 1.91 -2.14 -0.74", "O 0.00 -3.59 -1.44", "Ti 0.00 1.14 -1.46", "O 0.00 -0.69 -2.36", "O -1.89 -5.16 -0.04", "O 1.89 -5.16 -0.04", "O -3.77 -0.05 -0.03"]}}, "orbital_levels_from_the_vacuum_eV": {"about": "A thin slab's edges differ from a thick crystal's, and may be those of either face. An empty level within 1.2 eV of the vacuum is left out.", "r²SCAN+rVV10": {"clean_slab_over_the_whole_zone": {"highest_filled": -7.73, "lowest_empty": -4.96}, "free_adsorbate": {"highest_filled": -7.73, "lowest_empty": -6.78}, "clean_slab_on_the_mesh": {"highest_filled": -7.85, "lowest_empty": -4.96}, "with_the_adsorbate_on_the_mesh": {"highest_filled": -7.66, "lowest_empty": -6.29, "shares_of_those_on_the_adsorbate": [0.8, 0.71]}}, "HSE06": {"clean_slab_over_the_whole_zone": {"highest_filled": -8.46, "lowest_empty": -4.55}, "free_adsorbate": {"highest_filled": -8.35, "lowest_empty": -6.3}, "clean_slab_on_the_mesh": {"highest_filled": -8.58, "lowest_empty": -4.55}, "with_the_adsorbate_on_the_mesh": {"highest_filled": -8.29, "lowest_empty": -5.87, "shares_of_those_on_the_adsorbate": [0.82, 0.74]}}}, "runs_below": "They are those on the slab with its adsorbate, and any that ran out of memory. The references' had like inputs, and are left out with their warnings. The first steps were stopped after six on purpose, which the DFT code can call a failure.", "run_times": ["search for poses with the learned potential PET-MAD-S 1.6.0 and D3 (145 atoms): 790 s on 16 vCPUs (AMD EPYC).", "r²SCAN+rVV10 first steps from several poses in the DFT code, 2 runs (145 atoms): 330 to 1,796 s each on 8 vCPUs (Intel Xeon).", "r²SCAN+rVV10 relaxation, 5 runs (145 atoms): 309 to 444 s each on 8 vCPUs (AMD EPYC, Intel Xeon).", "r²SCAN+rVV10 forces at displaced structures, for vibrations, in the DFT code (145 atoms): 1,162 s on 8 vCPUs (AMD EPYC).", "r²SCAN+rVV10 single point, 2 runs (145 atoms): 350 to 374 s each on 8 vCPUs (AMD EPYC, Intel Xeon).", "rev-vdW-DF2 and RPBE single points (145 atoms): 177 s on 8 vCPUs (AMD EPYC).", "run in the DFT code that needed more memory, 2 runs: 792 to 1,264 s each on 8 vCPUs (AMD EPYC, Intel Xeon).", "HSE06 single point (145 atoms): 1,311 s on 16 vCPUs (AMD EPYC).", "ωB97M-V single point (145 atoms): 6,437 s on 16 vCPUs (Intel Xeon)."]}